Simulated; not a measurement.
{"series": "Exchange of X in InX3 with H2S, in the gas", "what_changes": "the ligand X", "about": "These values are gathered from the members' own records, and the series may have further members that aren't given here. A pair of members is compared in the methods that have both. The methods disagree on it if two put it in opposite orders, each by more than any stated margin, and it's otherwise too close to tell if one is within that margin. Signs are counted likewise. A percentage is null where the mean size is within the margin. Agreement between methods doesn't show that they're right.", "quantities": [{"quantity": "the reaction's enthalpy at 298 K, in kJ/mol", "methods_and_checks": ["Single points, in Gaussian bases, on PBE0-D3(BJ) structures, with shared vibrational and spin–orbit terms. CCSD(T) is in a triple-zeta basis, with MP2's correction to quadruple zeta. A member may never have been made. The check that follows covers only the members that are marked as within it. On 30 measured exchange enthalpies (nearly all the mean, per ligand, of replacing all of a centre's halides, methyls or hydrides with HF or water), ωB97M-V is off by a mean of 5 kJ/mol (11%), and passes the marks that were set beforehand."], "members": [{"member": "InH3 (X = H)", "ωB97M-V": -80.2, "PBE0-D3(BJ)": -83.8, "r²SCAN-D4": -90.1, "ωB97M(2)": -83.7, "CCSD(T)": -85.2}, {"member": "InMe3 (X = Me)", "ωB97M-V": -123.8, "PBE0-D3(BJ)": -128.7, "r²SCAN-D4": -132.8, "ωB97M(2)": -126.6, "CCSD(T)": -124.9}, {"member": "InEt3 (X = Et)", "ωB97M-V": -136.1, "PBE0-D3(BJ)": -141.1, "r²SCAN-D4": -145.1, "ωB97M(2)": -138.7, "CCSD(T)": -136.4}, {"member": "InF3 (X = F)", "ωB97M-V": -47.6, "PBE0-D3(BJ)": -55.7, "r²SCAN-D4": -45.4, "ωB97M(2)": -47.7, "CCSD(T)": -53.2}, {"member": "InCl3 (X = Cl)", "ωB97M-V": 16.6, "PBE0-D3(BJ)": 12.9, "r²SCAN-D4": 15.5, "ωB97M(2)": 15.2, "CCSD(T)": 13.8}, {"member": "InBr3 (X = Br)", "ωB97M-V": 36.9, "PBE0-D3(BJ)": 35.5, "r²SCAN-D4": 36.2, "ωB97M(2)": 38.3, "CCSD(T)": 36.1}, {"member": "InI3 (X = I)", "ωB97M-V": 50.1, "PBE0-D3(BJ)": 51.1, "r²SCAN-D4": 49.7, "ωB97M(2)": 53.6, "CCSD(T)": 51.6}, {"member": "In(NMe2)3 (X = NMe2, dimethylamido)", "ωB97M-V": -88.8, "PBE0-D3(BJ)": -94.1, "r²SCAN-D4": -90.2, "ωB97M(2)": -88.0, "CCSD(T)": -85.0}, {"member": "In(NEtMe)3 (X = NEtMe, ethylmethylamido)", "ωB97M-V": -82.7, "PBE0-D3(BJ)": -89.8, "r²SCAN-D4": -84.4, "ωB97M(2)": -83.6, "CCSD(T)": -81.8}, {"member": "In(NEt2)3 (X = NEt2, diethylamido)", "ωB97M-V": -83.1, "PBE0-D3(BJ)": -89.9, "r²SCAN-D4": -86.7, "ωB97M(2)": -84.3, "CCSD(T)": -81.2}, {"member": "In(OMe)3 (X = OMe, methoxo)", "ωB97M-V": -70.2, "PBE0-D3(BJ)": -76.2, "r²SCAN-D4": -68.5, "ωB97M(2)": -67.7, "CCSD(T)": -67.8}, {"member": "In(OEt)3 (X = OEt, ethoxo)", "ωB97M-V": -61.1, "PBE0-D3(BJ)": -67.4, "r²SCAN-D4": -58.5, "ωB97M(2)": -58.6, "CCSD(T)": -58.2}, {"member": "In(OiPr)3 (X = OiPr, isopropoxo)", "ωB97M-V": -53.8, "PBE0-D3(BJ)": -61.2, "r²SCAN-D4": -51.3, "ωB97M(2)": -50.9, "CCSD(T)": -50.4}, {"member": "In(OtBu)3 (X = OtBu, tert-butoxo)", "ωB97M-V": -52.5, "PBE0-D3(BJ)": -60.6, "r²SCAN-D4": -50.9, "ωB97M(2)": -49.2, "CCSD(T)": -48.6}], "agreement": {"margin": 4.0, "all methods": {"on_each_member's_sign": {"agree": 14, "disagree": 0}, "on_each_pair's_order": {"agree": 82, "disagree": 2, "too_close_to_tell": 7}}, "PBE0-D3(BJ) against ωB97M-V": {"on_each_member's_sign": {"agree": 14, "disagree": 0}, "on_each_pair's_order": {"agree": 87, "disagree": 0, "too_close_to_tell": 4}, "mean_difference": -5.19, "mean_absolute_difference_as_percent_of_the_mean_size": 7.6, "mean_absolute_difference_in_changes_between_members_as_percent_of_their_mean_size": 4.7}, "r²SCAN-D4 against ωB97M-V": {"on_each_member's_sign": {"agree": 14, "disagree": 0}, "on_each_pair's_order": {"agree": 85, "disagree": 0, "too_close_to_tell": 6}, "mean_difference": -1.87, "mean_absolute_difference_as_percent_of_the_mean_size": 4.8, "mean_absolute_difference_in_changes_between_members_as_percent_of_their_mean_size": 7.9}, "ωB97M(2) against ωB97M-V": {"on_each_member's_sign": {"agree": 14, "disagree": 0}, "on_each_pair's_order": {"agree": 84, "disagree": 0, "too_close_to_tell": 7}, "mean_difference": 0.314, "mean_absolute_difference_as_percent_of_the_mean_size": 3.0, "mean_absolute_difference_in_changes_between_members_as_percent_of_their_mean_size": 4.6}, "CCSD(T) against ωB97M-V": {"on_each_member's_sign": {"agree": 14, "disagree": 0}, "on_each_pair's_order": {"agree": 82, "disagree": 1, "too_close_to_tell": 8}, "mean_difference": 0.364, "mean_absolute_difference_as_percent_of_the_mean_size": 3.7, "mean_absolute_difference_in_changes_between_members_as_percent_of_their_mean_size": 5.8}}}, {"quantity": "the saddle point's enthalpy over the separate reactants at 298 K, in kJ/mol", "methods_and_checks": ["Single points, in Gaussian bases, on PBE0-D3(BJ) structures, with shared vibrational and spin–orbit terms. CCSD(T) is in a triple-zeta basis, with MP2's correction to quadruple zeta. A member may never have been made. The check that follows covers only the members that are marked as within it. A check on 9 measured activation energies (of β-hydride elimination from alkyls of B, Al and Ga, and of the decay of SiH4, Si2H6 and GeH4) missed its marks, as only 5 gave a saddle in PBE0. With ωB97M-V added for such saddles, 9 of the same cases give one, and ωB97M-V is off by a mean of 10 kJ/mol (6.3%), and most on Si2H6, whose saddle lies under its products. Its changes between like molecules are 83% off, and too few are clear for a verdict. Any complex of the two reactants isn't calculated here. Where a Lewis acid meets a base such as NH3 or H2O, the barrier from their complex can be higher by 100 kJ/mol or more."], "members": [{"member": "InH3 (X = H)", "ωB97M-V": 38.0, "PBE0-D3(BJ)": 15.6, "r²SCAN-D4": 6.6, "ωB97M(2)": 37.7, "CCSD(T)": 36.8}, {"member": "InMe3 (X = Me)", "ωB97M-V": 42.9, "PBE0-D3(BJ)": 22.7, "r²SCAN-D4": 14.2, "ωB97M(2)": 43.3, "CCSD(T)": 42.7}, {"member": "InEt3 (X = Et)", "ωB97M-V": 31.2, "PBE0-D3(BJ)": 11.9, "r²SCAN-D4": 4.4, "ωB97M(2)": 31.3, "CCSD(T)": 30.0}, {"member": "InF3 (X = F)", "note": "The saddle lies below the separate reactants, which first bind to each other. In enthalpy the saddle lies below the separate products, so parting those takes more than this barrier.", "ωB97M-V": -53.8, "PBE0-D3(BJ)": -65.6, "r²SCAN-D4": -71.5, "ωB97M(2)": -52.9, "CCSD(T)": -51.6}, {"member": "InCl3 (X = Cl)", "note": "In enthalpy the saddle lies below the separate products, so parting those takes more than this barrier.", "ωB97M-V": 2.3, "PBE0-D3(BJ)": -15.3, "r²SCAN-D4": -19.8, "ωB97M(2)": 2.7, "CCSD(T)": 3.0}, {"member": "InBr3 (X = Br)", "note": "In enthalpy the saddle lies below the separate products, so parting those takes more than this barrier.", "ωB97M-V": 18.4, "PBE0-D3(BJ)": 4.5, "r²SCAN-D4": 2.2, "ωB97M(2)": 19.8, "CCSD(T)": 17.7}, {"member": "InI3 (X = I)", "note": "In enthalpy the saddle lies below the separate products, so parting those takes more than this barrier.", "ωB97M-V": 35.1, "PBE0-D3(BJ)": 23.7, "r²SCAN-D4": 23.2, "ωB97M(2)": 38.0, "CCSD(T)": 35.3}, {"member": "In(NMe2)3 (X = NMe2, dimethylamido)", "note": "PBE0-D3(BJ) gave no saddle here that could be followed down to both sides, so for this barrier the structures and vibrations of the saddle and the reactants are ωB97M-V's. The saddle lies below the separate reactants, which first bind to each other.", "ωB97M-V": -28.0, "PBE0-D3(BJ)": -42.4, "r²SCAN-D4": -47.5, "ωB97M(2)": -29.0, "CCSD(T)": -30.9}, {"member": "In(NEtMe)3 (X = NEtMe, ethylmethylamido)", "note": "PBE0-D3(BJ) gave no saddle here that could be followed down to both sides, so for this barrier the structures and vibrations of the saddle and the reactants are ωB97M-V's. The saddle lies below the separate reactants, which first bind to each other.", "ωB97M-V": -30.9, "PBE0-D3(BJ)": -43.4, "r²SCAN-D4": -46.5, "ωB97M(2)": -31.0, "CCSD(T)": -32.3}, {"member": "In(NEt2)3 (X = NEt2, diethylamido)", "note": "PBE0-D3(BJ) gave no saddle here that could be followed down to both sides, so for this barrier the structures and vibrations of the saddle and the reactants are ωB97M-V's. The saddle lies below the separate reactants, which first bind to each other.", "ωB97M-V": -28.5, "PBE0-D3(BJ)": -38.2, "r²SCAN-D4": -41.0, "ωB97M(2)": -27.2}, {"member": "In(OMe)3 (X = OMe, methoxo)", "note": "The saddle lies below the separate reactants, which first bind to each other.", "ωB97M-V": -45.0, "PBE0-D3(BJ)": -54.5, "r²SCAN-D4": -57.4, "ωB97M(2)": -44.7, "CCSD(T)": -43.7}, {"member": "In(OEt)3 (X = OEt, ethoxo)", "note": "The saddle lies below the separate reactants, which first bind to each other.", "ωB97M-V": -42.6, "PBE0-D3(BJ)": -52.1, "r²SCAN-D4": -54.7, "ωB97M(2)": -41.4, "CCSD(T)": -40.6}, {"member": "In(OiPr)3 (X = OiPr, isopropoxo)", "note": "The saddle lies below the separate reactants, which first bind to each other.", "ωB97M-V": -41.6, "PBE0-D3(BJ)": -50.5, "r²SCAN-D4": -52.5, "ωB97M(2)": -40.1, "CCSD(T)": -39.6}, {"member": "In(OtBu)3 (X = OtBu, tert-butoxo)", "note": "The saddle lies below the separate reactants, which first bind to each other.", "ωB97M-V": -43.4, "PBE0-D3(BJ)": -52.0, "r²SCAN-D4": -53.8, "ωB97M(2)": -41.6}], "agreement": {"margin": 4.0, "all methods": {"on_each_member's_sign": {"agree": 12, "disagree": 0, "too_close_to_tell": 2}, "on_each_pair's_order": {"agree": 77, "disagree": 1, "too_close_to_tell": 13}}, "PBE0-D3(BJ) against ωB97M-V": {"on_each_member's_sign": {"agree": 13, "disagree": 0, "too_close_to_tell": 1}, "on_each_pair's_order": {"agree": 78, "disagree": 0, "too_close_to_tell": 13}, "mean_difference": -13.5, "mean_absolute_difference_as_percent_of_the_mean_size": 39.4, "mean_absolute_difference_in_changes_between_members_as_percent_of_their_mean_size": 12.7}, "r²SCAN-D4 against ωB97M-V": {"on_each_member's_sign": {"agree": 12, "disagree": 0, "too_close_to_tell": 2}, "on_each_pair's_order": {"agree": 77, "disagree": 1, "too_close_to_tell": 13}, "mean_difference": -17.7, "mean_absolute_difference_as_percent_of_the_mean_size": 51.5, "mean_absolute_difference_in_changes_between_members_as_percent_of_their_mean_size": 19.1}, "ωB97M(2) against ωB97M-V": {"on_each_member's_sign": {"agree": 13, "disagree": 0, "too_close_to_tell": 1}, "on_each_pair's_order": {"agree": 80, "disagree": 0, "too_close_to_tell": 11}, "mean_difference": 0.771, "mean_absolute_difference_as_percent_of_the_mean_size": 2.8, "mean_absolute_difference_in_changes_between_members_as_percent_of_their_mean_size": 2.8}, "CCSD(T) against ωB97M-V": {"on_each_member's_sign": {"agree": 11, "disagree": 0, "too_close_to_tell": 1}, "on_each_pair's_order": {"agree": 60, "disagree": 0, "too_close_to_tell": 6}, "mean_difference": 0.0667, "mean_absolute_difference_as_percent_of_the_mean_size": 3.9, "mean_absolute_difference_in_changes_between_members_as_percent_of_their_mean_size": 4.4}}}]}